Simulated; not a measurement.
{"formula": "K4U3ZrSe8", "space_group": "R-3m", "property": "magnetic ground state among collinear orders", "method": {"name": "r²SCAN+rVV10", "program": "dft", "known_error": "On compounds of Ce, Yb and the actinides in our tests, it told rightly whether a magnet has a net moment or is an antiferromagnet in 29 of 41, and gave moments to 30 of 43 that have no magnetic order. Its competing phases and elements may have used any of our builds. Put on one zero, their energies agreed within 0.13 meV per atom in nine of ten, but about one magnetic run in fifty ended in another state."}, "notes": ["The moments are spins alone, and a site's is that within a sphere whose radius is about 0.4 of its atom's shortest bond.", "A label such as Se1 counts that element's sites, in the structure's order.", "The values with spin–orbit coupling rest on a further run, with no atom moved and the spins started along c. All the others leave it out. A small change in an actinide's spin doesn't show that the coupling matters little.", "A partly filled 5f shell has several states in r²SCAN, and a calculation can end in one that is up to 0.1 eV per atom above the lowest, with another gap and another ranking of the magnetic orders. In our tests, r²SCAN's volumes for metals with moments on uranium ran from 4% too small to 7% too large.", "The moments on uranium are the spins alone, without the orbital moment, which opposes the spin and is usually as large or larger. The real moments on uranium, and their order, may be quite different, and in many such metals they vanish.", "DFT can miss strong correlation in the 5f bands of uranium, so the real states at the Fermi level may be quite different.", "r²SCAN+rVV10 can give a metal moments that are too large, or that the real one lacks, and can choose the wrong order."], "caution": "Some of these results are doubtful; see the notes after them.", "structure": {"cell": {"a": 8.355, "c": 22.857}, "sites": [["K", "3a", 0, 0, 0], ["K", "9e", 0.5, 0, 0], ["U", "9d", 0.5, 0, 0.5], ["Zr", "3b", 0, 0, 0.5], ["Se", "6c", 0, 0, 0.2392], ["Se", "18h", 0.1595, 0.8405, 0.5698]], "relaxed_in": "r²SCAN+rVV10", "starting_structure": "a calculated one from the Alexandria database"}, "values": {"magnetic_order": "antiferromagnetic", "kind_of_order_is_decided_in_this_method": false, "net_moment_μB_per_formula_unit": 0.0, "site_moments_μB": {"U": [2.61, -2.61], "Zr": [0.58, -0.58], "Se1": [0.04, -0.04], "Se2": [0.03, -0.03]}, "with_spin_orbit": {"sizes_of_spin_moments_μB": {"U": 2.47, "Zr": 0.6}}, "without_it_on_the_same_k_points": {"sizes_of_spin_moments_μB": {"U": 2.61, "Zr": 0.59}}, "list_of_orders": [{"order": "the ground state's order (spins opposed in none of the U–U pairs at 4.16 Å and all at 8.03 Å)", "energy_meV_per_magnetic_atom": -2.5}, {"order": "parallel spins", "energy_meV_per_magnetic_atom": 0}, {"order": "spins opposed in 1/3 of the U–U pairs at 4.16 Å and 5/6 at 8.03 Å (0.4 μB on Zr)", "energy_meV_per_magnetic_atom": 10.6}, {"order": "spins opposed in 1/3 of the U–U pairs at 4.16 Å and 2/3 at 8.03 Å", "energy_meV_per_magnetic_atom": 16.3}]}, "ground_state": {"method": "r²SCAN+rVV10", "program": "dft", "energy_above_hull_meV_per_atom": 19}, "notes_on_the_results": {"notes": ["By their coarse meshes of k-points, the list's energies can be several meV off.", "The magnetic order is undecided, since the lowest states are too close to rank with confidence. One of them has a net moment of 10.0 μB per formula unit, and the values are for another. Spins are parallel out to 7.24 Å, and opposed in all of the U–U pairs at 7.99 Å and in all of the U–Zr pairs at 7.99 Å. The spins form alternating (001) layers, 7.6 Å apart.", "This is the lowest state found from 11 collinear starts. The list's distances and energies, per U or Zr atom, are from rougher runs with fewer k-points, on the structure relaxed from parallel spins. With the two compared states relaxed and with the full k-points, this state lies 0.8 meV per U or Zr atom below parallel spins. The list leaves out further states, from +21 up.", "The Zr ions lie on a symmetry axis and, by a rough count from the net moment, may have their d level partly filled, and no run started from a Jahn–Teller distortion that alternates from ion to ion. So r²SCAN+rVV10 could have missed a gap that needs such a distortion, or an order of the orbitals or charges."]}}